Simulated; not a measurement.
{"formula": "IrAs2", "space_group": "P2_1/c", "property": "band gap under pressure", "method": {"name": "r²SCAN, from cells of slightly less and more volume with the shape and atoms relaxed, at 0 K", "program": "dft", "known_error": "In our tests of r²SCAN on nine mostly stiff crystals without moments, the gap's dE/d ln V was on average 1.0 eV from the measured one and its dE/dP 7 meV per GPa, though a soft crystal's error per GPa can be many times that."}, "notes": ["The slopes leave out spin–orbit coupling, which can change them."], "values": {"gap_slope_with_pressure_meV_per_GPa": 7.6, "gap_slope_with_log_volume_eV": -1.27, "least_direct_gap_slope_with_log_volume_eV": -3.74, "hydrostatic_bulk_modulus_GPa": 167}, "structure": {"cell": {"a": 6.09, "b": 6.097, "c": 6.189, "beta": 112.89}, "sites": [["Ir", "4e", 0.2275, 0.0004, 0.2085], ["As", "4e", 0.1616, 0.1291, 0.8161], ["As", "4e", 0.3456, 0.6256, 0.1265]], "relaxed_in": "r²SCAN", "starting_structure": "a measured one from the Crystallography Open Database"}, "ground_state": {"method": "r²SCAN", "program": "dft", "energy_above_hull_meV_per_atom": 0, "band_gap_eV": 0.91, "band_gap_with_spin_orbit_eV": 0.87, "magnetic_order": "none"}, "notes_on_the_results": {"notes": ["With 2% less and more volume (steps of 0.02 in ln V), and the shape and atoms relaxed, the pressure changes by +3.49 and −3.17 GPa, which is a bulk modulus of 167 GPa. Each 1% of volume changes a by 0.35%, b by 0.29% and c by 0.31%, and the angles too.", "The r²SCAN gap changes by +23 meV when squeezed and by −28 meV when stretched, so dE/d ln V is −1.27 eV and dE/dP is 7.6 meV per GPa.", "The least direct gap changes by +76 meV when squeezed and by −74 meV when stretched, so its dE/d ln V is −3.74 eV and its dE/dP is 22.4 meV per GPa.", "The remaining notes are on the crystal's structure and ground state.", "At its size, the gap in r²SCAN is typically 20 to 40% too narrow, by our tests, and can be under half the real one."]}, "run_times": {"this_property": ["r²SCAN relaxation in a fixed cell, 7 runs (12 atoms, 180 k-points): from 6 s (1 step) to 25 s (5 steps) on 16 vCPUs (AMD EPYC), summing to 2.0 min.", "r²SCAN single point with band energies, 3 runs (12 atoms, 5×5×5 k-mesh, bands at 55 k-points): 9 to 11 s each on 16 vCPUs (AMD EPYC), summing to 30 s.", "Together these used 41 vCPU-minutes."]}}